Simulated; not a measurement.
{"formula": "C5H3CuN5O2", "space_group": "C2/c", "property": "magnetic ground state among collinear orders", "method": {"name": "r²SCAN+rVV10", "program": "dft", "known_error": "On insulators without a U in our tests, it told rightly whether a magnet has a net moment or is an antiferromagnet in 124 of 135, missed measured ordered moments by 0.4 μB on average, and gave an order to 9 of 22 that really have none. Its competing phases and elements may have used any of our builds. Put on one zero, their energies agreed within 0.13 meV per atom in nine of ten, but about one magnetic run in fifty ended in another state."}, "notes": ["The moments are spins alone, and a site's is that within a sphere whose radius is about 0.4 of its atom's shortest bond.", "A label such as Cu1 counts that element's sites, in the structure's order.", "r²SCAN makes azides too stable beside N₂. So an azide can seem stable though the real one would release energy by giving off N₂.", "Without a U, the gap in r²SCAN+rVV10 of a compound with moments on an open d shell can be several times too narrow."], "caution": "Some of these results are doubtful; see the notes after them.", "structure": {"cell": {"a": 9.862, "b": 11.284, "c": 12.748, "beta": 99.28}, "sites": [["Cu", "4e", 0, 0.1054, 0.25], ["Cu", "4e", 0, 0.8224, 0.25], ["C", "8f", 0.0441, 0.2877, 0.0858], ["C", "8f", 0.1237, 0.3661, 0.0384], ["C", "8f", 0.2113, 0.3156, 0.683], ["C", "8f", 0.2293, 0.2453, 0.2135], ["C", "8f", 0.2609, 0.3773, 0.0825], ["O", "8f", 0.0863, 0.2953, 0.6503], ["O", "8f", 0.2083, 0.1232, 0.3601], ["N", "8f", 0.0599, 0.0232, 0.6579], ["N", "8f", 0.0978, 0.2283, 0.1738], ["N", "8f", 0.1796, 0.0283, 0.6495], ["N", "8f", 0.1869, 0.1844, 0.8306], ["N", "8f", 0.2059, 0.4631, 0.3579], ["H", "8f", 0.0628, 0.2712, 0.4459], ["H", "8f", 0.0809, 0.4141, 0.9675], ["H", "8f", 0.1687, 0.0647, 0.9498]], "relaxed_in": "r²SCAN+rVV10", "starting_structure": "a measured one from the Crystallography Open Database"}, "values": {"magnetic_order": "antiferromagnetic", "kind_of_order_is_decided_in_this_method": true, "net_moment_μB_per_formula_unit": 0.0, "site_moments_μB": {"Cu1": [0.59, -0.59], "Cu2": [0.63, -0.63], "N1": [0.04, -0.04], "N2": [0.04, -0.04], "N4": [0.05, -0.05], "N5": [0.04, -0.04]}, "list_of_orders": [{"order": "the ground state's order (spins opposed in none of the Cu1–Cu2 pairs at 3.20 Å, all at 5.50 Å and none at 6.43 Å)", "energy_meV_per_magnetic_atom": -3.5}, {"order": "spins opposed in none of the Cu1–Cu2 pairs at 3.20 Å, all at 5.50 Å and all at 6.43 Å", "energy_meV_per_magnetic_atom": -3.5}, {"order": "spins opposed in none of the Cu1–Cu2 pairs at 3.20 Å, all at 5.50 Å and half at 6.43 Å", "energy_meV_per_magnetic_atom": -3.4}, {"order": "spins opposed in none of the Cu1–Cu2 pairs at 3.20 Å, half at 5.50 Å and none at 6.43 Å", "energy_meV_per_magnetic_atom": -2.0}, {"order": "parallel spins", "energy_meV_per_magnetic_atom": 0}, {"order": "spins opposed in all of the Cu1–Cu2 pairs at 3.20 Å, all at 5.50 Å and all at 6.43 Å", "energy_meV_per_magnetic_atom": 0.5}]}, "ground_state": {"method": "r²SCAN+rVV10", "program": "dft", "energy_above_hull_meV_per_atom": 315}, "notes_on_the_results": {"notes": ["By their coarse meshes of k-points, the list's energies can be several meV off.", "Its volume ends 6% smaller than in the measured structure from which it began. The calculation leaves out thermal and zero-point expansion.", "Spins are parallel out to 3.19 Å, and opposed in all of the Cu1–Cu2 pairs at 5.51 Å and in none at 6.43 Å. The spins form alternating (100) layers, 4.9 Å apart.", "This is the lowest state found from 21 collinear starts. The list's distances and energies, per Cu, are from rougher runs with fewer k-points, on the structure relaxed from parallel spins. With the two compared states relaxed and with the full k-points, this state lies 4.0 meV per Cu below parallel spins. The list leaves out further states, from −2.0 up."]}}